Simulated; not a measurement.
{"formula": "MgMoTeO6", "space_group": "P2_12_12", "property": "electric field gradients and quadrupole couplings", "method": {"name": "r²SCAN+rVV10", "program": "dft", "known_error": "In our tests on 74 crystals, 83 quadrupole couplings of various elements lay typically 10% from the measured ones, and within 25% four times in five, though small ones can be far off."}, "notes": ["The gradients are for atoms at rest. Vzz is the tensor's principal value of largest size. A coupling is the size of eQVzz/h, for the isotope's tabulated quadrupole moment Q (Stone, IAEA, INDC(NDS)-0833, 2021). A site's number counts its element's sites in the structure's order.", "Spin–orbit coupling is left out, which can move the gradients at and beside Te. In our tests it moved some heavy elements' by next to nothing, and Bi's in Bi₂Se₃ by over half.", "The remaining notes are on the crystal's structure and ground state.", "In a wide-gap oxide of Ti, V, Nb, Ta, Mo or W, the gap in r²SCAN+rVV10 is typically 0 to 15% below the measured edge of absorption, by our tests."], "caution": "Some of these results are doubtful; see the notes after them.", "structure": {"cell": {"a": 5.019, "b": 5.255, "c": 8.816}, "sites": [["Mg", "2a", 0, 0, 0.0317], ["Mo", "2b", 0, 0.5, 0.6889], ["Te", "2b", 0, 0.5, 0.2465], ["O", "4c", 0.1492, 0.2831, 0.5721], ["O", "4c", 0.2233, 0.671, 0.1065], ["O", "4c", 0.2346, 0.1733, 0.2067]], "relaxed_in": "r²SCAN+rVV10", "starting_structure": "a measured one from the Crystallography Open Database"}, "values": {"sites": {"Mg": {"Vzz_1e21_V_per_m2": -0.91, "asymmetry": 0.81, "Vzz_axis": "at 36° to its shortest bond (to O)", "isotope": "25Mg", "quadrupole_coupling_size_MHz": 4.38, "highest_NQR_line_MHz": 1.2}, "Mo": {"Vzz_1e21_V_per_m2": -9.5, "asymmetry": 0.6, "isotope": "95Mo", "quadrupole_coupling_size_MHz": 5.05, "highest_NQR_line_MHz": 1.43}, "Te": {"Vzz_1e21_V_per_m2": -52.3, "asymmetry": 0.66}, "O1": {"Vzz_1e21_V_per_m2": -1.49, "asymmetry": 0.74, "isotope": "17O", "quadrupole_coupling_size_MHz": 0.923, "highest_NQR_line_MHz": 0.255}, "O2": {"Vzz_1e21_V_per_m2": 10.5, "asymmetry": 0.08, "isotope": "17O", "quadrupole_coupling_size_MHz": 6.52, "highest_NQR_line_MHz": 1.95}, "O3": {"Vzz_1e21_V_per_m2": 6.66, "asymmetry": 0.6, "isotope": "17O", "quadrupole_coupling_size_MHz": 4.12, "highest_NQR_line_MHz": 1.17}}}, "ground_state": {"method": "r²SCAN+rVV10", "program": "dft", "energy_above_hull_meV_per_atom": 11, "magnetic_order": "none"}, "notes_on_the_results": {"notes": ["Where the asymmetry is near 1, Vzz's sign and axis say little."]}, "run_times": {"this_property": ["r²SCAN+rVV10 single point with electric field gradients (18 atoms, 150 k-points): 16 s on 4 vCPUs (AMD EPYC)."]}}